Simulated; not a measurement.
{"formula": "RbOsH2Cl8", "space_group": "P-1", "property": "Bader charges", "method": {"name": "r²SCAN+rVV10, with Bader's analysis of the density", "program": "our DFT code", "known_error": "In our tests on over 100 crystals, our DFT code's and VASP's mean charges of an element differed by 0.01 e in the median, and by about 0.3 e at most, in perchlorates, where our DFT code's match a calculation with all the electrons."}, "notes": ["Sites are numbered by element in the order of the structure's list, and are given only where an element's atoms differ by 0.05 e or more.", "A Bader charge is not an oxidation state: in a salt it's usually smaller, and in an alloy it also counts how the atoms share the space.", "Our own script averages the atoms' charges, and gives any maximum of the density on a bond between two like atoms of a non-metal or metalloid to those atoms.", "The values leave out spin–orbit coupling.", "The remaining notes are on the crystal's structure and ground state.", "Without a U, the gap in r²SCAN+rVV10 of a compound with moments on an open d shell can be several times too narrow.", "With spin–orbit coupling a gap in r²SCAN+rVV10 is usually too narrow, so it needn't be nearer the real one than the gap without.", "The magnetic orders were compared without spin–orbit coupling, which is strong on Os, and can change which is lowest.", "r²SCAN+rVV10 can choose the wrong magnetic order, or give one to a crystal that really has none."], "caution": "The crystal's structure or ground state is in some doubt; see the notes after the results.", "values": {"mean_charges_e": {"Rb": 0.89, "Os": 1.72, "H": 0.36, "Cl": -0.42}, "charges_of_unlike_sites_e": {"Cl1": -0.44, "Cl2": -0.44, "Cl3": -0.41, "Cl4": -0.38}, "mean_basin_volumes_Å3": {"Rb": 27.8, "Os": 12.9, "H": 3.6, "Cl": 28.9}}, "structure": {"cell": {"a": 6.077, "b": 7.825, "c": 6.203, "alpha": 74.03, "beta": 81.41, "gamma": 82.26}, "sites": [["Rb", "1a", 0, 0, 0], ["Os", "1g", 0, 0.5, 0.5], ["H", "2i", 0.3892, 0.2775, 0.1823], ["Cl", "2i", 0.1071, 0.76, 0.5415], ["Cl", "2i", 0.2096, 0.5476, 0.1472], ["Cl", "2i", 0.3044, 0.3418, 0.6658], ["Cl", "2i", 0.4506, 0.1071, 0.2152]], "relaxed_in": "r²SCAN+rVV10", "starting_structure": "a calculated one from the Alexandria database"}, "ground_state": {"method": "r²SCAN+rVV10", "program": "our DFT code", "energy_above_hull_meV_per_atom": 10, "magnetic_order": "antiferromagnetic"}, "notes_on_the_results": {"notes": ["The remaining notes are on the crystal's structure and ground state.", "The crystal's relaxation moved far from the starting structure.", "The crystal's strongest bonds, judged by their lengths, formed layers before its relaxation, and now form a three-dimensional network."]}, "run_times": {"this_property": ["Our DFT code, r²SCAN+rVV10 single point with Bader charges (24 atoms, 72 k-points, spin-polarised): 52 s on 16 vCPUs (Intel Xeon)."]}}